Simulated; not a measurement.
{"formula": "ZnTa2O6", "space_group": "P4_2/mnm", "property": "the electronic and static permittivities, Born charges and optical vibrations at Γ", "method": {"name": "the dielectric response, starting from the crystal as relaxed in PBEsol", "program": "our DFT code", "run_in": "PBEsol", "as_run": ["Our DFT code calculated the response to a field and the vibrations at Γ by perturbation theory in PBEsol, for the relaxed crystal. The k-mesh may be coarse for the vibrations. It wasn't refined further, since a small error in their forces would change the static permittivity by under 4%."], "by_quantity": ["birefringence: PBEsol, of the electrons alone, at long wavelengths; in size", "refractive index: PBEsol, of the electrons alone, at long wavelengths"], "in_general": "Perturbation theory gives the electronic permittivity and, except in most magnets, the Born charges. Where it can't take the ground state's functional, another stands in. Harmonic vibrations give the ions' part. Against measurements, r²SCAN's electronic permittivity was typically 5% off (HSE06's 2%), at worst 31% high or 66% low, and the top frequency 3%. Across 120 crystals, r²SCAN's static permittivity was typically 4% off below 20, and 21% above. Our DFT code gives the electrons' response and force constants. A repeat uses VASP. Our own scripts take slopes where runs give only forces or Berry phases, impose symmetry and sum rules, find the modes, and apply Gonze and Lee's formulas.", "caveats": ["This is the trirutile form. The usual form is orthorhombic, so a measurement may be of that."]}, "caution": "Some of these results are doubtful; see the notes after them.", "structure": {"cell": {"a": 4.742, "c": 9.152}, "sites": [["Zn", "2a", 0, 0, 0], ["Ta", "4e", 0, 0, 0.3319], ["O", "4f", 0.3104, 0.3104, 0], ["O", "8j", 0.2955, 0.2955, 0.3232]], "relaxed_in": "PBEsol", "starting_structure": "a calculated one from the Materials Cloud three-dimensional crystals database, as copied in the data set Massive Atomic Diversity"}, "values": {"electronic_permittivity": 5.65, "static_permittivity": 40.2, "refractive_index": 2.377, "birefringence": 0.079, "lowest_optical_vibration_at_Γ_in_cm⁻¹": 34, "highest_vibration_at_Γ_without_the_longitudinal_shift_in_cm⁻¹": 874, "highest_vibration_at_Γ_with_the_longitudinal_shift_in_cm⁻¹": 874}, "notes_on_the_results": {"notes": ["Our DFT code calculated the response to a field and the vibrations at Γ by perturbation theory in PBEsol, for the relaxed crystal. The k-mesh may be coarse for the vibrations. It wasn't refined further, since a small error in their forces would change the static permittivity by under 4%.", "Electronic permittivity ε∞, with the ions held: 5.52 in the plane of a and b and 5.90 along c, with a mean of 5.65. Well below the gap and above the vibrations, the mean gives a refractive index of 2.377, and the birefringence is 0.079, with the higher index for a field along c.", "Born charges in e, as means over directions: Zn +2.67 (principal values +2.30, +2.83 and +2.88), Ta +7.37 (principal values +6.27, +7.87 and +7.98), O1 −2.71 (principal values −4.09, −2.81 and −1.22), O2 −3.00 (principal values −5.54, −2.14 and −1.32).", "Static permittivity, with the ions free and the cell held: 40.8 in the plane of a and b and 38.8 along c, with a mean of 40.2. Of the 34.5 that the ions add to the mean, 13.4 comes from the vibration at 201 cm⁻¹ (kinetic energy 72% O and 23% Ta), 8.81 from that at 263 cm⁻¹ (73% O and 25% Ta) and 4.55 from that at 151 cm⁻¹ (80% Zn and 12% O). The lowest vibration that adds 0.1 or more is at 91 cm⁻¹ (77% Zn and 21% Ta), and adds 0.65. The polar vibrations' mean frequency, weighted by what each adds and taken over inverse squares, is 204 cm⁻¹.", "Optical vibrations at Γ, without the longitudinal shift, run from 34 to 874 cm⁻¹, and number 51. The lowest one's kinetic energy is 99% Ta, and the highest one's 99% O. With the field that a long polar wave brings, the polar vibrations reach 865 cm⁻¹ at most, so the highest frequency is still the 874 of one that isn't polar."]}, "run_times": {"this_calculation": ["Our DFT code, PBEsol DFPT Γ-point phonons, permittivity and Born charges with their ground state (18 atoms, 64 k-points, 64-point k-mesh for the density and further k-points of its own for the field's response): 24 s on 16 vCPUs (AMD EPYC)."]}}